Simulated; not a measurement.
{"series": "the step H in the O vacancy + H on a nearby anion → the vacancy + H₂, in a cell of charge +2, at the O vacancy of amorphous InGaZnO₄ in a stack of amorphous SiO₂ on amorphous InGaZnO₄, by its depth at interface 1, amorphous InGaZnO₄ under amorphous SiO₂", "what_changes": "its depth, and with it the local bonds and strain, which differ from site to site", "about": "These values are gathered from the members' own records, and the series may have further members that aren't given here. A pair of members is compared in the methods that have both. The methods disagree on it if two put it in opposite orders, each by more than any stated margin, and it's otherwise too close to tell if one is within that margin. Signs are counted likewise. A percentage is null where the mean size is within the margin. Agreement between methods doesn't show that they're right.", "quantities": [{"quantity": "the barrier from the start, in eV", "methods_and_checks": ["Plane-wave PAW DFT, with waves that fade out about a cutoff of 510 eV and end at 561, the one k-point (¼, ¼, ¼) and 0.01 eV of Gaussian smearing. A learned potential proposed each route, and r²SCAN and HSE06 each relaxed its ends and its elastic band, unless a member's note says otherwise. The other hybrids are single points on HSE06's path, and the other functionals on r²SCAN's. Each member has its own lowest route, so the partner atoms can differ, as well as what the series changes. A route has a start and an end. Each is this route's own local minimum, with the reactants or the products side by side, and their lowest form can lie well under it. Against 10 measured activation energies of H₂'s reaction with dangling bonds and of the H's loss, with zero-point terms, HSE06 was 0.35 eV off on average (16% of their size). That missed our marks, but beat predicting no change between like cases. The others' mean misses were: HISS 0.36 eV (17%), r²SCAN 0.39 eV (18%). At the Si and Ge of a channel, its barriers counted from H₂ in the gas were on average 0.33 eV too low (21%), and its energies to free an H atom 0.48 eV too high (18%). Some of the measured barriers count from H₂ dissolved in the oxide, which could move that first error by 0.1 eV (6%) either way. Those are all in Si, SiGe, SiC or SiO₂, and no other material's, passivant's or step's energy was checked."], "members": [{"member": "at a depth of 1.3 Å (O123, which was bonded to two In and one Ga)", "HSE06": 0.58, "HISS": 0.68, "r²SCAN": 0.43}, {"member": "at a depth of 2.2 Å (O130, which was bonded to one Ga, one In and one Zn)", "note": "The two paths differ in whether Zn49–O178 changes, so some of the functionals' spread may come from that.", "HSE06": 1.09, "r²SCAN": 1.16}, {"member": "at a depth of 3.3 Å (O178, which was bonded to two Zn, one Ga and one In)", "HSE06": 1.39, "HISS": 1.52, "r²SCAN": 1.24}, {"member": "at a depth of 6.4 Å (O231, which was bonded to one Ga, one In and one Zn)", "note": "In r²SCAN another route's start, with the reactants placed otherwise, lies 0.47 eV under this one's, so the barrier from there is that much higher. The two paths differ in whether Zn60–O62 and Zn48–O125 change, so some of the functionals' spread may come from that.", "HSE06": 1.01, "HISS": 1.09, "r²SCAN": 0.91}]}, {"quantity": "the reverse barrier, in eV", "methods_and_checks": ["Plane-wave PAW DFT, with waves that fade out about a cutoff of 510 eV and end at 561, the one k-point (¼, ¼, ¼) and 0.01 eV of Gaussian smearing. A learned potential proposed each route, and r²SCAN and HSE06 each relaxed its ends and its elastic band, unless a member's note says otherwise. The other hybrids are single points on HSE06's path, and the other functionals on r²SCAN's. Each member has its own lowest route, so the partner atoms can differ, as well as what the series changes. A route has a start and an end. Each is this route's own local minimum, with the reactants or the products side by side, and their lowest form can lie well under it. Against 10 measured activation energies of H₂'s reaction with dangling bonds and of the H's loss, with zero-point terms, HSE06 was 0.35 eV off on average (16% of their size). That missed our marks, but beat predicting no change between like cases. The others' mean misses were: HISS 0.36 eV (17%), r²SCAN 0.39 eV (18%). At the Si and Ge of a channel, its barriers counted from H₂ in the gas were on average 0.33 eV too low (21%), and its energies to free an H atom 0.48 eV too high (18%). Some of the measured barriers count from H₂ dissolved in the oxide, which could move that first error by 0.1 eV (6%) either way. Those are all in Si, SiGe, SiC or SiO₂, and no other material's, passivant's or step's energy was checked."], "members": [{"member": "at a depth of 1.3 Å (O123, which was bonded to two In and one Ga)", "HSE06": 0.1, "HISS": 0.18, "r²SCAN": 0.07}, {"member": "at a depth of 2.2 Å (O130, which was bonded to one Ga, one In and one Zn)", "note": "The two paths differ in whether Zn49–O178 changes, so some of the functionals' spread may come from that.", "HSE06": 0.39, "HISS": 0.39, "r²SCAN": 0.4}, {"member": "at a depth of 3.3 Å (O178, which was bonded to two Zn, one Ga and one In)", "HSE06": 0.31, "HISS": 0.38, "r²SCAN": 0.28}, {"member": "at a depth of 6.4 Å (O231, which was bonded to one Ga, one In and one Zn)", "note": "In r²SCAN another route's start, with the reactants placed otherwise, lies 0.47 eV under this one's, so the barrier from there is that much higher. The two paths differ in whether Zn60–O62 and Zn48–O125 change, so some of the functionals' spread may come from that.", "HSE06": 0.41, "HISS": 0.45, "r²SCAN": 0.39}], "agreement": {"margin": 0.05, "all methods": {"on_each_member's_sign": {"agree": 4, "disagree": 0}, "on_each_pair's_order": {"agree": 4, "disagree": 0, "too_close_to_tell": 2}}, "HISS against HSE06": {"on_each_member's_sign": {"agree": 4, "disagree": 0}, "on_each_pair's_order": {"agree": 4, "disagree": 0, "too_close_to_tell": 2}, "mean_difference": 0.0475, "mean_absolute_difference_as_percent_of_the_mean_size": 15.7, "mean_absolute_difference_in_changes_between_members_as_percent_of_their_mean_size": 26.7}, "r²SCAN against HSE06": {"on_each_member's_sign": {"agree": 4, "disagree": 0}, "on_each_pair's_order": {"agree": 5, "disagree": 0, "too_close_to_tell": 1}, "mean_difference": -0.0175, "mean_absolute_difference_as_percent_of_the_mean_size": 7.4, "mean_absolute_difference_in_changes_between_members_as_percent_of_their_mean_size": 12.9}}}, {"quantity": "the reaction energy, in eV", "methods_and_checks": ["Plane-wave PAW DFT, with waves that fade out about a cutoff of 510 eV and end at 561, the one k-point (¼, ¼, ¼) and 0.01 eV of Gaussian smearing. A learned potential proposed each route, and r²SCAN and HSE06 each relaxed its ends and its elastic band, unless a member's note says otherwise. The other hybrids are single points on HSE06's path, and the other functionals on r²SCAN's. Each member has its own lowest route, so the partner atoms can differ, as well as what the series changes. A route has a start and an end. Each is this route's own local minimum, with the reactants or the products side by side, and their lowest form can lie well under it. Against 10 measured activation energies of H₂'s reaction with dangling bonds and of the H's loss, with zero-point terms, HSE06 was 0.35 eV off on average (16% of their size). That missed our marks, but beat predicting no change between like cases. The others' mean misses were: HISS 0.36 eV (17%), r²SCAN 0.39 eV (18%). At the Si and Ge of a channel, its barriers counted from H₂ in the gas were on average 0.33 eV too low (21%), and its energies to free an H atom 0.48 eV too high (18%). Some of the measured barriers count from H₂ dissolved in the oxide, which could move that first error by 0.1 eV (6%) either way. Those are all in Si, SiGe, SiC or SiO₂, and no other material's, passivant's or step's energy was checked."], "members": [{"member": "at a depth of 1.3 Å (O123, which was bonded to two In and one Ga)", "HSE06": 0.48, "HISS": 0.5, "r²SCAN": 0.36}, {"member": "at a depth of 2.2 Å (O130, which was bonded to one Ga, one In and one Zn)", "note": "The two paths differ in whether Zn49–O178 changes, so some of the functionals' spread may come from that.", "HISS": 0.6}, {"member": "at a depth of 3.3 Å (O178, which was bonded to two Zn, one Ga and one In)", "HSE06": 1.08, "HISS": 1.14, "r²SCAN": 0.96}, {"member": "at a depth of 6.4 Å (O231, which was bonded to one Ga, one In and one Zn)", "note": "In r²SCAN another route's start, with the reactants placed otherwise, lies 0.47 eV under this one's, so the barrier from there is that much higher. The two paths differ in whether Zn60–O62 and Zn48–O125 change, so some of the functionals' spread may come from that.", "HSE06": 0.6, "HISS": 0.64, "r²SCAN": 0.52}]}]}